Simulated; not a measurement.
{"formula": "Cr2P", "space_group": "P-62m", "property": "orbital make-up of the electronic states", "method": {"name": "r²SCAN, with Löwdin's projections of the states", "program": "our DFT code", "known_error": "In our tests on 61 crystals, our DFT code and VASP agreed within 0.05 eV on a centre and 1 point on a share nine times in ten, but another choice of orbitals often changes a share by 10 to 60% of itself, and typically moves a centre by 0.1 eV, or by 0.3 for an early metal's d and 0.7 for a metal's p."}, "notes": ["Our DFT code projects the states on free atoms' orbitals, made orthogonal by Löwdin's method, and our own script averages over energy, so counts and shares are approximate.", "A shell's centre is the mean energy of the middle 80% of its filled states, over all its element's atoms, and its marks are the means around their 10% and 90% points. Its count includes its share of the bonds, so a formally empty shell has one too.", "Energies are from the Fermi level, and states are counted down to −17 eV. A shell may have gaps between its marks, so its centre is a mean and needn't be a level. Weight in a distant band can pull a mark far out, and the centre too.", "Densities of states are of both spins, and are converged to about 5%, except beside narrow peaks and in dips. Those at the Fermi level are averaged over about 0.1 eV, so beside a steep edge they take in its tail.", "The rest of the states lies in shells that aren't named, such as most elements' outer s, or in no orbital, as between the atoms. Most metals' empty p shells aren't projected on, so their neighbours' counts and shares take in part of that weight.", "The remaining notes are on the crystal's structure and ground state.", "r²SCAN can give a metal moments that are too large, or that the real one lacks, and can choose the wrong order.", "r²SCAN's large moments on Cr made several metals' volumes over 5% too large in our tests."], "caution": "The crystal's structure or ground state is in some doubt; see the notes after the results.", "values": {"filled_shells": {"Cr 3d": {"electrons_per_atom": 5.1, "centre_eV": -2.21, "lower_mark_eV": -5.3, "upper_mark_eV": -0.6}, "P 3p": {"electrons_per_atom": 3.9, "centre_eV": -4.81, "lower_mark_eV": -6.6, "upper_mark_eV": -1.9}}, "states_at_the_fermi_level_per_eV_per_atom": 0.58, "mean_states_per_eV_per_atom_in_ranges_from_the_fermi_level": {"−1.5 to 0 eV": 0.94, "−0.3 to 0 eV": 0.48, "0 to 0.3 eV": 0.5, "0 to 1.5 eV": 0.64}, "shares_at_the_fermi_level_percent": {"Cr 3d": 81, "P 3p": 8, "the rest": 11}, "states_at_the_fermi_level_per_eV_per_atom_of_its_element": {"Cr 3d": 0.71, "P 3p": 0.14}}, "structure": {"cell": {"a": 6.233, "c": 3.529}, "sites": [["Cr", "3f", 0.3976, 0, 0], ["Cr", "3g", 0.7491, 0, 0.5], ["P", "1a", 0, 0, 0], ["P", "2d", "1/3", "2/3", 0.5]], "relaxed_in": "r²SCAN", "starting_structure": "a measured one from the Crystallography Open Database"}, "ground_state": {"method": "r²SCAN", "program": "our DFT code", "energy_above_hull_meV_per_atom": 0, "magnetic_order": "ferrimagnetic"}, "notes_on_the_results": {"notes": ["Within 1.5 eV of the Fermi level the density of states, per eV and atom and averaged over about 0.1 eV, is highest (1.42) at −1.15 eV. It stays above half of that from −1.63 to −0.43 eV. Within 1.5 eV of the Fermi level it is lowest (0.31) at +0.30 eV.", "The remaining notes are on the crystal's structure and ground state.", "The crystal's relaxation moved far from the starting structure.", "Its volume ends 9% larger than in the measured structure from which it began, which is beyond the usual error.", "The crystal's relaxation began in space group Imm2 with 18 atoms in the primitive cell, and ended within 0.03 Å of the higher symmetry of space group P-62m."]}, "run_times": {"this_property": ["Our DFT code, r²SCAN single point with density of states (18 atoms, 7×7×7 k-mesh, 12×12×12 k-mesh for the density of states, spin-polarised): 3.7 min on 16 vCPUs (AMD EPYC)."]}}